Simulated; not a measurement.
{"formula": "AgGaGeS4", "space_group": "I-4", "property": "point defect", "of": {"defect": "Sb on Ge's site"}, "method": {"name": "HSE06 supercell at one k-point, with the atoms held where r²SCAN left them after a search in PBEsol, and corrected for its size", "program": "VASP 6.6.1, with our DFT code for the band gap and the permittivities, and pydefect 0.10.1 for the correction"}, "notes": ["Charges from +1 to −1 were calculated, in a supercell of 56 atoms whose images lie 11.5 Å apart. There, at one mean-value k-point, away from Γ, VASP relaxed ten defect structures with PBEsol, and then, with r²SCAN, the best at each charge that the defect held. A relaxation stops, often at its first step in the second functional, once it is predicted to gain under 4 meV more in the first or 8 meV in the second, and that gain is counted. One that runs out of steps may have up to 50 meV left. The size correction (after Kumagai and Oba) uses a static permittivity of 8.4 to 8.8 by axis.", "Only the nearest neighbours are listed, so longer bonds may be left out.", "The remaining notes are on the crystal's structure and ground state.", "r²SCAN puts Cu's and Ag's filled d levels too high, so such a compound's gap is typically 0.6 to 1.1 eV too narrow, and can close."], "caution": "Some of these results are doubtful; see the notes after them.", "values": {"host_band_gap_eV": 3.07, "stable_charges": [1, 0, -1], "transition_levels": [{"charges": "+1/0", "above_valence_band_eV": 1.59, "below_conduction_band_eV": 1.48}, {"charges": "0/-1", "above_valence_band_eV": 1.73, "below_conduction_band_eV": 1.34}]}, "structure": {"cell": {"a": 5.737, "c": 9.675}, "sites": [["Ag", "2a", 0, 0, 0], ["Ga", "2b", 0, 0, 0.5], ["Ge", "2c", 0, 0.5, 0.25], ["S", "8g", 0.2187, 0.2435, 0.3646]], "relaxed_in": "r²SCAN", "starting_structure": "a calculated one from the Alexandria database"}, "ground_state": {"method": "r²SCAN", "program": "our DFT code", "energy_above_hull_meV_per_atom": 0, "magnetic_order": "none"}, "notes_on_the_results": {"notes": ["VASP then ran HSE06 on three of the defect's structures and on the perfect cell, with the atoms held. Those are the states that were stable in r²SCAN or might become so, and the hybrid hasn't tested any other charge. The valence-band top is the perfect cell's highest level, moved by r²SCAN's step from its k-point to the true top, and the gap of 3.1 eV is HSE06's by our DFT code.", "As the Fermi level rises through the gap, the defect's charge goes from +1 to 0, then −1. (+1/0) lies 1.59 eV above the valence-band top and 1.48 eV below the conduction-band bottom. (0/−1) lies 1.73 eV above the valence-band top and 1.34 eV below the conduction-band bottom.", "Counting from the valence-band top, the study from r²SCAN's energies, in the same gap, has (+1/0) at 1.41 eV; (0/−1) at 1.65 eV.", "At a charge of +1, it has 4 S at 2.37 Å, where Ge had 4 S at 2.23 Å. At a charge of 0, with one unpaired electron and 76% of the atoms' spin on two S and one Sb, it has 4 S at 2.45 to 2.53 Å, where Ge had 4 S at 2.23 Å. At a charge of −1, it has 4 S at 2.52 to 2.69 Å, where Ge had 4 S at 2.23 Å, and lies 0.5 Å off the site.", "The charge 0 is stable by only 0.07 eV, which is within this method's error, so it may not be stable at all. HSE06 often makes so wide a gap too narrow, by a few tenths of an eV or, in the widest, by over 2 eV, so levels may lie further from one edge or both than is given, and one just inside the true gap may be missed.", "The remaining notes are on the crystal's structure and ground state.", "Learned potentials relaxed some other structures of this formula and put them higher, and DFT didn't calculate them, so one may still be lower."], "on_the_method": {"known_error": "Twenty donors' levels were 0.13 eV from measured ones on average, but the eight deeper than 0.1 eV were 0.3 off and the worst 1.2."}}, "run_times": {"this_property": ["Our DFT code, r²SCAN single point (7 atoms, 4×4×4 k-mesh): 5 s on 4 vCPUs (AMD EPYC).", "Our DFT code, HSE06 single point with band energies (7 atoms, 4×4×4 k-mesh, bands at 3 k-points): 47 s on 16 vCPUs (AMD EPYC).", "Our DFT code, r²SCAN single point with band energies (7 atoms, 5×5×5 k-mesh, bands at 4 k-points): 8 s on 4 vCPUs (AMD EPYC).", "Our DFT code, r²SCAN DFPT Γ-point phonons, permittivity and Born charges with their ground state (7 atoms, 5×5×5 k-mesh, further k-points of its own for the field's response): 24 s on 16 vCPUs (AMD EPYC).", "pydefect, finite-size charge corrections, 11 runs: 2 to 3 s each on 4 vCPUs, summing to 29 s.", "Its runs, timed or not, include those on the perfect crystal, and the semilocal search for the defect's structures."]}}